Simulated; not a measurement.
{"formula": "Ra2SrNpO6", "space_group": "P2_1/c", "property": "relaxed structure and formation energy", "method": {"name": "r²SCAN+U (U = 1 eV on Np)", "program": "dft", "known_error": "On 18 oxides and halides of Np and Pu in our tests, each left out of the fit of its elements' energies, it missed measured formation enthalpies by 0.04 eV per atom on average, but, partly against estimated enthalpies, it put some halides 0.05 to 0.27 too low."}, "notes": ["DFT took every step of the relaxation. No distortion of lower symmetry was looked for, except any that an order of spins or orbitals brings, so the crystal may be unstable against one.", "The values with spin–orbit coupling rest on a further run, with no atom moved and the spins started along c. All the others leave it out.", "The hull is built from a list of measured and predicted phases of these elements, in the same method. Most of those were relaxed by a learned potential and then loosely by DFT, which in a few left the potential's cell as it was.", "The energies of the metals with a U, and of O₂, F₂ and Cl₂, each have a shift that is fitted to measured formation enthalpies.", "A label such as O1 counts that element's sites, in the structure's order.", "The formation energy is relative to bcc Ra, fcc Sr (ferromagnetic in r²SCAN, unlike the real metal; the moments lower that metal by about 8 meV per Sr atom), Np's fitted energy and O₂'s fitted energy.", "Our list of phases has no other structure of this formula, so none was compared.", "Nearly all the compounds of Ra from which the hull is built are copies of like elements' compounds, so a missing competing phase is likelier than usual.", "The moments on neptunium are the spins alone, without the orbital moment, which opposes the spin and is usually as large or larger. The real moments on neptunium, and their order, may be quite different, or they may vanish.", "Radium and neptunium have no stable isotopes, so this crystal is radioactive.", "Its gap is called direct or indirect in the zone of the magnetic cell, which is twice as large as the crystal's primitive cell and folds its bands.", "The formation energy isn't corrected for spin–orbit coupling.", "In our tests on NpO₂ and PuO₂, the gap in r²SCAN+U was 0.9 to 1.4 eV too narrow (against the measured gaps in McCleskey et al., J. Appl. Phys. 113, 013515, 2013).", "With spin–orbit coupling a gap in r²SCAN+U is usually too narrow, so it needn't be nearer the real one than the gap without.", "r²SCAN+U can choose the wrong magnetic order, or give one to a crystal that really has none."], "caution": "Some of these results are doubtful; see the notes after them.", "values": {"formation_energy_eV_per_atom": -3.188, "energy_above_hull_meV_per_atom": 0, "band_gap_eV": 3.15, "gap_is_direct": true, "least_direct_gap_eV": 3.15, "density_g_per_cm3": 8.13, "volume_Å3_per_atom": 17.82, "magnetic_order": "antiferromagnetic", "kind_of_order_is_decided_in_this_method": true, "net_moment_μB_per_formula_unit": 0.0, "band_gap_with_spin_orbit_eV": 2.73, "dimensions_of_bonding": 3, "is_polar": false, "nearest_neighbours_Å": {"Np–O": 2.07, "Sr–O": 2.46, "Ra–O": 2.79}, "neighbours": {"Ra": "12 O at 2.79 to 3.61 Å [distorted RaO₁₂ cuboctahedron]", "Sr": "6 O (4 at 2.46 and 2 at 2.47 Å) [SrO₆ octahedron]", "Np": "6 O (4 at 2.07 and 2 at 2.08 Å) [NpO₆ octahedron]", "O1": "1 Np at 2.07 Å, 1 Sr at 2.47 Å and 3 Ra (1 at 2.79, 1 at 3.03 and 1 at 3.34 Å)", "O2": "1 Np at 2.07 Å, 1 Sr at 2.46 Å and 4 Ra at 2.86 to 3.54 Å", "O3": "1 Np at 2.08 Å, 1 Sr at 2.46 Å and 3 Ra (1 at 2.83, 1 at 3.01 and 1 at 3.25 Å)"}, "shortest_distances_of_other_pairs_Å": {"Ra–Np": 3.78, "Ra–Sr": 3.79}, "lowest_mixture_of_other_formulas": [{"formula": "Ra3NpO6", "space_group": "C2/m", "share_of_atoms": 0.667, "formation_energy_eV_per_atom": -3.067, "structure_is_by_analogy": true}, {"formula": "Sr3NpO6", "space_group": "R-3", "share_of_atoms": 0.333, "formation_energy_eV_per_atom": -3.249, "structure_is_from": "Alexandria"}], "energy_above_that_mixture_meV_per_atom": -60}, "structure": {"cell": {"a": 6.357, "b": 6.296, "c": 10.907, "beta": 125.26}, "sites": [["Ra", "4e", 0.2559, 0.0144, 0.7508], ["Sr", "2a", 0, 0, 0], ["Np", "2d", 0.5, 0, 0.5], ["O", "4e", 0.2043, 0.0107, 0.2729], ["O", "4e", 0.2912, 0.7117, 0.036], ["O", "4e", 0.3311, 0.2506, 0.0388]], "relaxed_in": "r²SCAN+U (U = 1 eV on Np)", "before_relaxation": {"source": "a guess, made by putting other elements into another crystal's structure, with its cell estimated from like compounds, by learned potentials and a fit to DFT's volumes", "space_group": "P2_1/c", "cell": {"a": 6.399, "b": 6.378, "c": 10.739, "beta": 125.17}, "sites": [["Ra", "4e", 0.2579, 0.033, 0.7494], ["Sr", "2a", 0, 0, 0], ["Np", "2d", 0.5, 0, 0.5], ["O", "4e", 0.1873, 0.0294, 0.2743], ["O", "4e", 0.2807, 0.6929, 0.0426], ["O", "4e", 0.3613, 0.2374, 0.0512]]}}, "notes_on_the_results": {"notes": ["The lowest orders that were compared lie within 1 meV per magnetic atom of each other, so in this method the crystal would order only below about 10 K, if at all, unless other pairs of spins couple more strongly.", "Through its 12 O, Ra shares faces with 6 Ra, 4 Sr and 4 Np, and corners with 12 Ra. Through its 6 O, Sr shares faces with 8 Ra, and corners with 6 Np. Through its 6 O, Np shares faces with 8 Ra, and corners with 6 Sr.", "The relaxed crystal is itself among the listed phases, one built by analogy with a form of Ba₂SrUO₆.", "Occupations of the f shells' natural orbitals, out of 1 for each spin, with U = 1 eV on Np: Np, majority 1.00, 0.37 × 3, 0.13 × 3 and minority 0.27 × 2, 0.26, 0.13, 0.12 × 2, 0.00. These 5f orbitals are found without spin–orbit coupling, which would mix them, so the real states are combinations of them.", "The electrons with a U may settle in several states, and this is the lowest that a search found in this cell.", "Its band edges weren't searched for again with spin–orbit coupling, so its gap with that may be too wide."]}, "run_times": {"relaxation_and_ground_state": ["r²SCAN+U single point, 6 runs (20 atoms): from 25 s (24 k-points, light settings) to 1.9 min (36 k-points, spin-polarised) on 4 vCPUs (Intel Xeon), summing to 6.4 min.", "r²SCAN+U single point, 13 runs (spin-polarised): from 13 s (40 atoms, 12 k-points, light settings) to 2.3 min (40 atoms, 54 k-points) on 16 vCPUs, summing to 9.9 min.", "r²SCAN+U search for the lowest filling of the orbitals (20 atoms, 8 k-points, spin-polarised, light settings): 7.1 min on 4 vCPUs (Intel Xeon).", "r²SCAN+U search for the lowest filling of the orbitals (40 atoms, 9 k-points, spin-polarised, light settings): 20 s on 16 vCPUs (Intel Xeon).", "r²SCAN+U relaxation (20 atoms, 36 k-points, spin-polarised, 7 steps): 3.0 min on 16 vCPUs (Intel Xeon).", "r²SCAN+U single point with band energies, 3 runs (40 atoms, spin-polarised): from 32 s (12 k-points, bands at 14 k-points) to 3.8 min (54 k-points, bands at 47 k-points) on 16 vCPUs, summing to 6.8 min.", "r²SCAN+U+SOC single point with band energies (40 atoms, 12 k-points, bands at 14 k-points): 12 min on 32 vCPUs (Intel Xeon).", "Together these used 12 vCPU-hours."]}}